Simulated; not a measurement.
{"formula": "BaCa2Au6", "space_group": "Immm", "property": "Bader charges", "method": {"name": "r²SCAN, with Bader's analysis of the density", "program": "our DFT code", "known_error": "In our tests on over 100 crystals, our DFT code's and VASP's mean charges of an element differed by 0.01 e in the median, and by about 0.3 e at most, in perchlorates, where our DFT code's match a calculation with all the electrons."}, "notes": ["Sites are numbered by element in the order of the structure's list, and are given only where an element's atoms differ by 0.05 e or more.", "A Bader charge is not an oxidation state: in a salt it's usually smaller, and in an alloy it also counts how the atoms share the space.", "Our own script averages the atoms' charges, and gives any maximum of the density on a bond between two like atoms of a non-metal or metalloid to those atoms.", "Electrons between the atoms, as in an electride, count as an atom's unless the density has a maximum there.", "The values leave out spin–orbit coupling."], "values": {"mean_charges_e": {"Ba": 1.36, "Ca": 1.45, "Au": -0.71}, "charges_of_unlike_sites_e": {"Au1": -0.82, "Au2": -0.66}, "mean_basin_volumes_Å3": {"Ba": 25.6, "Ca": 13.4, "Au": 28.4}}, "structure": {"cell": {"a": 3.93, "b": 7.936, "c": 14.305}, "sites": [["Ba", "2a", 0, 0, 0], ["Ca", "4j", 0.5, 0, 0.3592], ["Au", "4h", 0, 0.1733, 0.5], ["Au", "8l", 0, 0.3007, 0.3193]], "relaxed_in": "r²SCAN", "starting_structure": "a calculated one from the Alexandria database"}, "ground_state": {"method": "r²SCAN", "program": "our DFT code", "energy_above_hull_meV_per_atom": 73, "magnetic_order": "none"}, "run_times": {"this_property": ["Our DFT code, r²SCAN single point with Bader charges (9 atoms, 400 k-points): 35 s on 4 vCPUs (AMD EPYC)."]}}